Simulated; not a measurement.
{"material": "HfNi₂Si₂ on AlN(0001)", "family": "contacts to nitride semiconductors", "design": {"semiconductor": "AlN", "face": "(0001)", "contact": "HfNi2Si2"}, "name": "HfNi₂Si₂ on AlN(0001)", "semiconductor": "AlN", "semiconductor_face": "(0001)", "contact": "HfNi2Si2", "contact_structure": "relaxed from COD 1539240", "contact_space_group": "I4/mmm", "spin": "none, so any magnetic order is left out", "terminating_element": null, "segregated_element": null, "method": "Periodic cells of alternating semiconductor and contact, each with two interfaces and its own orientation of the contact, which takes the strain. The learned potential PET-MAD chose each cell's endings and arrangement. Our DFT code then relaxed all but the semiconductor's middle in r²SCAN (PAW, 480 eV). A barrier joins r²SCAN's Fermi level to the bulk's HSE06 band edges through the electrostatic potential in that middle, with spin–orbit coupling in the valence edge. It is the named face's, and the interface energy is the mean of that face's and the opposite one's. The interface energy is against the bulk semiconductor and the strained contact, whose strain energy is the learned potential's, at the chemical potentials given, which are in the middle of any range that is left free, and against the pure element for any added atoms. That with no reservoir has each cell at the potentials that favour it least, of those that the two crystals allow. A relaxation has settled once its forces are under 0.12 eV/Å and the next step promises under 0.03 eV, or once they are under 0.35 eV/Å and two steps have gained under 0.03 eV.", "check_against_measurements": {"summary": "This method failed its comparison with measurements on such contacts. Against published electron barriers of 13 contacts on GaN and AlN, it was 1.16 eV off (root mean square), though studies of n-type and p-type layers differ by more than that among themselves. Within one study, the difference between two contacts was 1.00 eV off, which is worse than the 0.42 eV of predicting none. AlGaN₂, BN, most compounds and interface energies are unchecked. That comparison came before the search was made to favour stoichiometric faces, and a rerun of most of its cases was still worse than predicting none. The calculated gaps of GaN and AlN are 3.15 and 5.61 eV, against a measured 3.43 (Liu et al., MRS Proceedings) and 6.02 (Physical Review B 82, 075208, 2010). So these values are this method's, and aren't known to be a real contact's.", "properties": {}}, "notes": ["on this polar face the barrier is rough, as the potential's slope in the semiconductor's middle is followed in a straight line to the face", "every interface is clean and at 0 K; the search lets the outer 3 to 4 Å of each crystal mix, which for a reactive metal can take up most or all of the contact, as that may be only 11 Å thick", "the search is short and can miss the lowest arrangement, and the barriers have no image lowering or band bending", "the k-mesh is shifted to leave out the zone's centre, so states at a band's very edge aren't sampled; a negative barrier means that the Fermi level lies in the band, and its size is rough", "VASP supplied the band edges' small steps from the k-mesh to the true extrema, and the spin–orbit shift", "in choosing the cells, any more or less N than a stoichiometric face has was priced at whichever end of the semiconductor's range of chemical potentials favours it least", "the search could add or remove outer atoms, so the element that meets the contact needn't be the one that usually ends this face"], "electron_barrier_eV": 2.34, "hole_barrier_eV": 3.27, "hse06_band_gap_eV": 5.61, "interface_energy_J_per_m2": 2.12, "interface_energy_with_no_reservoir_J_per_m2": 2.66, "values_are": "means over the cells", "cells_without_a_result": 0, "barrier_standard_error_eV": 0.19, "barrier_standard_error_is": "from the 0.27 eV by which such a contact's cells usually scatter", "chemical_potentials_against_the_elements_eV": {"Al": -1.63, "N": -1.63, "Hf": -1.29, "Ni": -0.65, "Si": -0.65}, "cells": [{"contact_face": "(110)", "contact_strains_percent": [2.2, -3.2], "area_angstrom2": 25.1, "formula": "Al27Hf6N27Ni11Si12", "electron_barrier_eV": 2.47, "hole_barrier_eV": 3.14, "interface_energy_J_per_m2": 1.88, "rough_electron_barrier_at_the_opposite_face_eV": 1.89, "k_mesh": [6, 6, 1], "largest_force_eV_per_angstrom": 0.102, "relaxation_settled": true, "thickest_mixed_layer_angstrom": 0.0, "contact_atoms": 29, "contact_atoms_over_3.6_angstrom_from_the_semiconductors": 20, "structure_from_the_learned_potential": {"lattice_angstrom": [[0.0, 5.38, 0.0], [-4.659, -2.69, 0.0], [1.035, 1.546, 38.659]], "species": ["Si", "Si", "Hf", "Ni", "Ni", "Hf", "Si", "Si", "N", "N", "N", "Al", "Al", "Al", "N", "N", "N", "Al", "Al", "Al", "N", "N", "N", "Al", "Al", "Al", "N", "N", "N", "Al", "Al", "Al", "N", "N", "N", "Al", "Al", "Al", "N", "N", "N", "Al", "Al", "Al", "N", "N", "N", "Al", "Al", "Al", "N", "N", "N", "Al", "Al", "Al", "N", "N", "N", "Al", "Al", "Al", "Ni", "Si", "Si", "Hf", "Ni", "Ni", "Hf", "Si", "Si", "Ni", "Ni", "Hf", "Si", "Si", "Ni", "Ni", "Hf", "Si", "Si", "Ni", "Ni"], "cartesian_positions_angstrom": [[-4.261, 0.006, -14.959], [-1.952, 0.006, -14.959], [-3.106, 2.693, -15.035], [-0.772, 4.044, -13.497], [-0.778, 1.352, -13.496], [-3.104, 0.019, -12.478], [-4.314, 2.7, -12.088], [-1.896, 2.7, -12.088], [-3.106, -0.002, -10.308], [-1.566, 2.688, -10.278], [-4.645, 2.688, -10.278], [-1.563, -0.888, -9.673], [-4.648, -0.888, -9.673], [-3.106, 1.765, -9.634], [-0.002, 1.792, -7.802], [-1.55, -0.897, -7.803], [-3.106, 1.791, -7.775], [-0.003, 0.001, -7.163], [-1.55, 2.691, -7.163], [-3.106, -0.006, -7.164], [-3.106, -0.002, -5.286], [-0.002, -0.001, -5.285], [-1.552, 2.689, -5.285], [0.0, 1.792, -4.668], [-1.554, 4.482, -4.668], [-3.106, 1.792, -4.67], [0.0, 1.793, -2.781], [-1.553, 4.483, -2.781], [-3.106, 1.793, -2.781], [-3.106, 0.0, -2.193], [0.0, 0.0, -2.193], [-1.553, 2.69, -2.193], [-3.106, 0.0, -0.294], [0.0, 0.0, -0.294], [-1.553, 2.69, -0.294], [0.0, 1.793, 0.294], [-1.553, 4.483, 0.294], [-3.106, 1.793, 0.294], [0.0, 1.793, 2.193], [-1.553, 4.483, 2.193], [-3.106, 1.793, 2.193], [-3.106, 0.0, 2.781], [0.0, 0.0, 2.781], [-1.553, 2.69, 2.781], [-3.106, -0.001, 4.693], [-0.001, 0.0, 4.69], [-1.554, 2.69, 4.694], [-0.0, 1.792, 5.258], [-1.552, 4.484, 5.26], [-3.108, 1.793, 5.257], [-4.658, -0.9, 7.179], [-3.11, 1.794, 7.177], [-1.55, -0.892, 7.184], [-1.554, 2.689, 7.723], [-3.108, 0.001, 7.73], [-4.656, -2.688, 7.734], [-1.559, 2.685, 9.64], [-3.115, 0.003, 9.656], [-4.648, 2.694, 9.684], [-1.584, 4.463, 10.236], [-3.069, 1.771, 10.253], [-0.011, 1.837, 10.246], [-0.021, 0.004, 11.773], [-0.839, 1.721, 12.909], [-3.229, 1.472, 12.95], [-2.098, -1.152, 13.296], [-4.418, -2.471, 14.302], [-4.375, 0.216, 14.449], [-2.064, 1.553, 15.688], [-0.931, 4.263, 15.75], [-3.223, -1.17, 15.761], [-4.405, -2.487, 17.075], [-4.399, 0.208, 17.066], [-2.072, -1.139, 18.402], [-0.938, 1.551, 18.387], [-3.204, 1.552, 18.387], [-4.401, 0.207, 19.71], [-4.398, -2.483, 19.722], [-2.071, 1.551, 21.035], [-0.936, 4.24, 21.04], [-3.21, -1.136, 21.042], [-4.402, -2.483, 22.383], [-4.398, 0.208, 22.384]]}, "structure_relaxed_in_r2scan": {"lattice_angstrom": [[0.0, 5.38, 0.0], [-4.659, -2.69, 0.0], [1.039, 1.546, 38.672]], "species": ["Si", "Si", "Hf", "Ni", "Ni", "Hf", "Si", "Si", "N", "N", "N", "Al", "Al", "Al", "N", "N", "N", "Al", "Al", "Al", "N", "N", "N", "Al", "Al", "Al", "N", "N", "N", "Al", "Al", "Al", "N", "N", "N", "Al", "Al", "Al", "N", "N", "N", "Al", "Al", "Al", "N", "N", "N", "Al", "Al", "Al", "N", "N", "N", "Al", "Al", "Al", "N", "N", "N", "Al", "Al", "Al", "Ni", "Si", "Si", "Hf", "Ni", "Ni", "Hf", "Si", "Si", "Ni", "Ni", "Hf", "Si", "Si", "Ni", "Ni", "Hf", "Si", "Si", "Ni", "Ni"], "cartesian_positions_angstrom": [[-4.267, 0.011, -14.93], [-1.948, 0.009, -14.931], [-3.108, 2.701, -15.036], [-0.777, 4.046, -13.446], [-0.776, 1.355, -13.45], [-3.106, 0.02, -12.469], [-4.306, 2.698, -12.053], [-1.906, 2.696, -12.053], [-3.106, -0.005, -10.266], [-1.558, 2.687, -10.231], [-4.653, 2.689, -10.231], [-1.562, -0.891, -9.678], [-4.649, -0.891, -9.677], [-3.106, 1.767, -9.652], [-0.002, 1.795, -7.772], [-1.551, -0.895, -7.772], [-3.106, 1.79, -7.756], [-0.001, 0.002, -7.174], [-1.552, 2.692, -7.174], [-3.106, -0.003, -7.173], [-3.106, -0.002, -5.273], [-0.0, 0.001, -5.275], [-1.552, 2.691, -5.275], [-0.0, 1.794, -4.68], [-1.552, 4.483, -4.68], [-3.106, 1.793, -4.682], [0.0, 1.793, -2.781], [-1.553, 4.483, -2.781], [-3.106, 1.793, -2.781], [-3.106, 0.0, -2.193], [0.0, 0.0, -2.193], [-1.553, 2.69, -2.193], [-3.106, 0.0, -0.294], [0.0, 0.0, -0.294], [-1.553, 2.69, -0.294], [0.0, 1.793, 0.294], [-1.553, 4.483, 0.294], [-3.106, 1.793, 0.294], [0.0, 1.793, 2.193], [-1.553, 4.483, 2.193], [-3.106, 1.793, 2.193], [-3.106, 0.0, 2.781], [0.0, 0.0, 2.781], [-1.553, 2.69, 2.781], [-3.106, -0.001, 4.679], [-0.001, -0.001, 4.676], [-1.554, 2.689, 4.681], [0.0, 1.79, 5.27], [-1.552, 4.484, 5.271], [-3.11, 1.793, 5.27], [-4.658, -0.904, 7.167], [-3.114, 1.794, 7.167], [-1.551, -0.894, 7.172], [-1.555, 2.686, 7.749], [-3.108, -0.001, 7.758], [-4.661, -2.691, 7.778], [-1.556, 2.675, 9.635], [-3.111, 0.003, 9.654], [-4.66, 2.689, 9.688], [-1.601, 4.44, 10.314], [-3.065, 1.77, 10.272], [-0.004, 1.845, 10.278], [0.021, 0.03, 11.779], [-0.843, 1.714, 12.933], [-3.216, 1.487, 12.978], [-2.097, -1.151, 13.302], [-4.424, -2.471, 14.318], [-4.375, 0.222, 14.463], [-2.062, 1.554, 15.707], [-0.925, 4.263, 15.765], [-3.229, -1.167, 15.769], [-4.404, -2.485, 17.093], [-4.398, 0.208, 17.086], [-2.071, -1.135, 18.43], [-0.932, 1.552, 18.413], [-3.207, 1.554, 18.411], [-4.401, 0.209, 19.736], [-4.398, -2.481, 19.745], [-2.069, 1.552, 21.071], [-0.926, 4.244, 21.071], [-3.214, -1.135, 21.071], [-4.399, -2.48, 22.424], [-4.398, 0.211, 22.421]]}}, {"contact_face": "(001)", "contact_strains_percent": [2.2, -1.7], "area_angstrom2": 41.8, "formula": "Al45Hf12N45Ni20Si21", "electron_barrier_eV": 2.2, "hole_barrier_eV": 3.41, "interface_energy_J_per_m2": 2.36, "rough_electron_barrier_at_the_opposite_face_eV": 2.52, "k_mesh": [6, 4, 1], "largest_force_eV_per_angstrom": 0.096, "relaxation_settled": true, "thickest_mixed_layer_angstrom": 0.0, "contact_atoms": 53, "contact_atoms_over_3.6_angstrom_from_the_semiconductors": 40, "structure_from_the_learned_potential": {"lattice_angstrom": [[0.0, 5.38, 0.0], [-7.765, -2.69, 0.0], [-3.601, 0.336, 40.247]], "species": ["Ni", "Ni", "Ni", "Ni", "Ni", "Ni", "Si", "Si", "Si", "Hf", "Hf", "Hf", "N", "N", "N", "N", "N", "Al", "Al", "Al", "Al", "Al", "N", "N", "N", "N", "N", "Al", "Al", "Al", "Al", "Al", "N", "N", "N", "N", "N", "Al", "Al", "Al", "Al", "Al", "N", "N", "N", "N", "N", "Al", "Al", "Al", "Al", "Al", "N", "N", "N", "N", "N", "Al", "Al", "Al", "Al", "Al", "N", "N", "N", "N", "N", "Al", "Al", "Al", "Al", "Al", "N", "N", "N", "N", "N", "Al", "Al", "Al", "Al", "Al", "N", "N", "N", "N", "N", "Al", "Al", "Al", "Al", "Al", "N", "N", "N", "N", "N", "Al", "Al", "Al", "Al", "Al", "Ni", "Ni", "Si", "Si", "Si", "Hf", "Hf", "Hf", "Si", "Si", "Si", "Ni", "Ni", "Ni", "Ni", "Ni", "Ni", "Si", "Si", "Si", "Hf", "Hf", "Hf", "Si", "Si", "Si", "Ni", "Ni", "Ni", "Ni", "Ni", "Ni", "Si", "Si", "Si", "Hf", "Hf", "Hf", "Si", "Si", "Si"], "cartesian_positions_angstrom": [[-0.796, 5.064, -14.466], [-0.794, 2.379, -14.464], [-5.969, -0.295, -14.438], [-3.386, -0.292, -14.438], [-5.974, 2.373, -14.423], [-3.381, 2.371, -14.423], [-4.676, 3.713, -13.146], [-2.064, 1.038, -13.127], [-7.287, 1.037, -13.124], [-7.239, -1.714, -12.22], [-2.123, 3.671, -12.212], [-4.677, 0.865, -12.05], [-3.147, -0.058, -10.377], [-6.172, -0.049, -10.374], [-4.658, 2.498, -10.338], [-1.56, 2.82, -10.265], [-7.761, -2.556, -10.261], [-4.661, -1.042, -9.726], [-3.062, 1.758, -9.684], [-6.257, 1.766, -9.681], [-1.544, 4.601, -9.601], [-0.01, 1.915, -9.6], [-4.659, -0.93, -7.823], [-3.092, 1.778, -7.799], [-6.226, 1.78, -7.797], [-0.001, 1.822, -7.752], [-1.552, 4.511, -7.752], [-4.659, 2.67, -7.186], [-3.125, -0.007, -7.166], [-6.194, -0.006, -7.165], [-1.563, 2.703, -7.151], [-7.756, -2.676, -7.151], [-6.203, -0.002, -5.282], [-3.115, -0.002, -5.282], [-4.659, 2.684, -5.296], [0.004, 0.003, -5.274], [-1.558, 2.692, -5.274], [0.001, 1.798, -4.671], [-4.659, -0.904, -4.67], [-6.209, 1.791, -4.671], [-1.555, 4.487, -4.671], [-3.109, 1.791, -4.671], [0.0, 1.793, -2.781], [-4.659, -0.897, -2.781], [-6.212, 1.793, -2.781], [-1.553, 4.483, -2.781], [-3.106, 1.793, -2.781], [-6.212, 0.0, -2.193], [-3.106, 0.0, -2.193], [-4.659, 2.69, -2.193], [0.0, 0.0, -2.193], [-1.553, 2.69, -2.193], [-6.212, 0.0, -0.294], [-3.106, 0.0, -0.294], [-4.659, 2.69, -0.294], [0.0, 0.0, -0.294], [-1.553, 2.69, -0.294], [0.0, 1.793, 0.294], [-4.659, -0.897, 0.294], [-6.212, 1.793, 0.294], [-1.553, 4.483, 0.294], [-3.106, 1.793, 0.294], [0.0, 1.793, 2.193], [-4.659, -0.897, 2.193], [-6.212, 1.793, 2.193], [-1.553, 4.483, 2.193], [-3.106, 1.793, 2.193], [-6.212, 0.0, 2.781], [-3.106, 0.0, 2.781], [-4.659, 2.69, 2.781], [0.0, 0.0, 2.781], [-1.553, 2.69, 2.781], [-6.214, 0.002, 4.686], [-3.106, -0.0, 4.704], [-4.659, 2.689, 4.698], [0.002, 0.001, 4.686], [-1.552, 2.689, 4.698], [0.006, 1.79, 5.259], [-4.67, -0.895, 5.255], [-6.218, 1.791, 5.259], [-1.543, 4.485, 5.255], [-3.106, 1.797, 5.26], [-1.533, 4.485, 7.177], [-7.752, -0.897, 7.176], [-6.222, 1.791, 7.175], [-4.676, -0.895, 7.176], [-3.106, 1.799, 7.202], [-3.105, -0.024, 7.687], [-1.525, 2.693, 7.712], [-4.687, 2.692, 7.713], [-6.222, 0.014, 7.766], [-7.752, -2.676, 7.766], [-3.105, -0.041, 9.602], [-1.516, 2.679, 9.64], [-4.698, 2.68, 9.642], [-6.219, 0.028, 9.702], [-7.757, -2.663, 9.702], [-3.106, 1.75, 10.013], [-4.66, -0.878, 10.212], [-1.554, 4.501, 10.213], [-7.728, -0.9, 10.379], [-6.251, 1.791, 10.389], [-1.785, 2.688, 11.764], [-4.417, 2.695, 11.767], [-0.354, 4.127, 12.635], [-5.846, -1.242, 12.641], [-3.106, 1.137, 12.668], [-3.104, 4.02, 13.843], [-0.534, 1.398, 13.862], [-5.675, 1.401, 13.865], [-0.51, 4.077, 14.944], [-5.697, -1.303, 14.948], [-3.104, 1.361, 14.987], [-6.988, 2.72, 16.214], [-4.399, 0.024, 16.23], [-1.801, 2.727, 16.201], [-6.982, 0.032, 16.215], [-4.403, 2.727, 16.206], [-1.806, 0.024, 16.23], [-0.513, 1.38, 17.462], [-5.692, 1.38, 17.463], [-3.101, 4.055, 17.468], [-3.103, 1.371, 18.612], [-0.514, 4.064, 18.615], [-5.691, -1.316, 18.615], [-0.516, 1.375, 19.752], [-5.69, 1.374, 19.754], [-3.105, 4.061, 19.757], [-1.809, 0.029, 21.003], [-6.985, 0.028, 21.004], [-4.397, 2.717, 21.01], [-1.809, 2.718, 21.008], [-6.984, 2.72, 21.004], [-4.397, 0.029, 21.009], [-3.1, 1.372, 22.259], [-0.514, 4.065, 22.252], [-5.694, -1.316, 22.258], [-5.691, 1.373, 23.402], [-3.104, 4.063, 23.401], [-0.515, 1.374, 23.405], [-3.089, 1.372, 24.55], [-0.515, 4.067, 24.538], [-5.707, -1.318, 24.549]]}, "structure_relaxed_in_r2scan": {"lattice_angstrom": [[0.0, 5.38, 0.0], [-7.765, -2.69, 0.0], [-3.593, 0.378, 40.242]], "species": ["Ni", "Ni", "Ni", "Ni", "Ni", "Ni", "Si", "Si", "Si", "Hf", "Hf", "Hf", "N", "N", "N", "N", "N", "Al", "Al", "Al", "Al", "Al", "N", "N", "N", "N", "N", "Al", "Al", "Al", "Al", "Al", "N", "N", "N", "N", "N", "Al", "Al", "Al", "Al", "Al", "N", "N", "N", "N", "N", "Al", "Al", "Al", "Al", "Al", "N", "N", "N", "N", "N", "Al", "Al", "Al", "Al", "Al", "N", "N", "N", "N", "N", "Al", "Al", "Al", "Al", "Al", "N", "N", "N", "N", "N", "Al", "Al", "Al", "Al", "Al", "N", "N", "N", "N", "N", "Al", "Al", "Al", "Al", "Al", "N", "N", "N", "N", "N", "Al", "Al", "Al", "Al", "Al", "Ni", "Ni", "Si", "Si", "Si", "Hf", "Hf", "Hf", "Si", "Si", "Si", "Ni", "Ni", "Ni", "Ni", "Ni", "Ni", "Si", "Si", "Si", "Hf", "Hf", "Hf", "Si", "Si", "Si", "Ni", "Ni", "Ni", "Ni", "Ni", "Ni", "Si", "Si", "Si", "Hf", "Hf", "Hf", "Si", "Si", "Si"], "cartesian_positions_angstrom": [[-0.798, 5.025, -14.456], [-0.806, 2.338, -14.463], [-5.978, -0.326, -14.425], [-3.39, -0.323, -14.436], [-5.973, 2.346, -14.432], [-3.395, 2.346, -14.424], [-4.684, 3.691, -13.132], [-2.082, 0.989, -13.111], [-7.282, 0.987, -13.11], [-7.264, -1.789, -12.239], [-2.114, 3.6, -12.226], [-4.677, 0.904, -12.07], [-3.143, -0.05, -10.32], [-6.172, -0.041, -10.315], [-4.657, 2.521, -10.283], [-1.563, 2.811, -10.226], [-7.757, -2.566, -10.226], [-4.659, -1.026, -9.73], [-3.066, 1.761, -9.679], [-6.252, 1.768, -9.677], [-1.544, 4.594, -9.612], [-0.007, 1.908, -9.613], [-4.658, -0.926, -7.791], [-3.089, 1.782, -7.767], [-6.228, 1.785, -7.765], [-0.001, 1.824, -7.733], [-1.55, 4.514, -7.732], [-4.658, 2.672, -7.194], [-3.123, -0.004, -7.175], [-6.194, -0.004, -7.176], [-1.56, 2.708, -7.163], [-7.758, -2.67, -7.162], [-6.205, 0.0, -5.272], [-3.112, 0.0, -5.272], [-4.658, 2.686, -5.282], [0.003, 0.006, -5.264], [-1.556, 2.696, -5.264], [0.002, 1.8, -4.682], [-4.659, -0.902, -4.683], [-6.209, 1.794, -4.684], [-1.554, 4.489, -4.682], [-3.108, 1.793, -4.684], [0.0, 1.793, -2.781], [-4.659, -0.897, -2.781], [-6.212, 1.793, -2.781], [-1.553, 4.483, -2.781], [-3.106, 1.793, -2.781], [-6.212, 0.0, -2.193], [-3.106, 0.0, -2.193], [-4.659, 2.69, -2.193], [0.0, 0.0, -2.193], [-1.553, 2.69, -2.193], [-6.212, 0.0, -0.294], [-3.106, 0.0, -0.294], [-4.659, 2.69, -0.294], [0.0, 0.0, -0.294], [-1.553, 2.69, -0.294], [0.0, 1.793, 0.294], [-4.659, -0.897, 0.294], [-6.212, 1.793, 0.294], [-1.553, 4.483, 0.294], [-3.106, 1.793, 0.294], [0.0, 1.793, 2.193], [-4.659, -0.897, 2.193], [-6.212, 1.793, 2.193], [-1.553, 4.483, 2.193], [-3.106, 1.793, 2.193], [-6.212, 0.0, 2.781], [-3.106, 0.0, 2.781], [-4.659, 2.69, 2.781], [0.0, 0.0, 2.781], [-1.553, 2.69, 2.781], [-6.213, 0.002, 4.676], [-3.105, 0.001, 4.691], [-4.661, 2.69, 4.686], [0.002, 0.002, 4.676], [-1.552, 2.689, 4.686], [0.006, 1.791, 5.27], [-4.668, -0.894, 5.266], [-6.218, 1.79, 5.269], [-1.543, 4.485, 5.266], [-3.106, 1.798, 5.27], [-1.535, 4.486, 7.168], [-7.752, -0.9, 7.167], [-6.224, 1.791, 7.166], [-4.678, -0.894, 7.168], [-3.106, 1.798, 7.184], [-3.106, -0.023, 7.714], [-1.525, 2.691, 7.742], [-4.686, 2.691, 7.742], [-6.224, 0.013, 7.8], [-7.753, -2.678, 7.799], [-3.105, -0.032, 9.604], [-1.515, 2.68, 9.632], [-4.696, 2.68, 9.632], [-6.216, 0.018, 9.71], [-7.76, -2.672, 9.708], [-3.106, 1.757, 10.037], [-4.651, -0.878, 10.264], [-1.56, 4.501, 10.262], [-7.726, -0.912, 10.42], [-6.249, 1.78, 10.42], [-1.787, 2.684, 11.772], [-4.42, 2.685, 11.772], [-0.342, 4.104, 12.627], [-5.868, -1.28, 12.629], [-3.106, 1.141, 12.685], [-3.105, 3.996, 13.837], [-0.535, 1.401, 13.881], [-5.679, 1.402, 13.883], [-0.514, 4.075, 14.943], [-5.698, -1.305, 14.947], [-3.104, 1.354, 15.001], [-6.988, 2.715, 16.22], [-4.404, 0.021, 16.238], [-1.804, 2.726, 16.207], [-6.987, 0.028, 16.222], [-4.406, 2.726, 16.209], [-1.805, 0.021, 16.24], [-0.514, 1.377, 17.461], [-5.695, 1.376, 17.462], [-3.104, 4.054, 17.467], [-3.102, 1.38, 18.616], [-0.513, 4.057, 18.619], [-5.693, -1.322, 18.626], [-0.516, 1.372, 19.766], [-5.691, 1.371, 19.768], [-3.105, 4.057, 19.772], [-1.811, 0.028, 21.002], [-6.987, 0.027, 21.008], [-4.4, 2.714, 21.017], [-1.808, 2.714, 21.012], [-6.984, 2.718, 21.006], [-4.397, 0.026, 21.011], [-3.099, 1.369, 22.26], [-0.516, 4.068, 22.253], [-5.696, -1.316, 22.26], [-5.692, 1.378, 23.413], [-3.103, 4.06, 23.414], [-0.515, 1.383, 23.413], [-3.088, 1.376, 24.562], [-0.514, 4.07, 24.55], [-5.704, -1.313, 24.56]]}}], "notes_on_the_results": {"notes": ["the search could add or remove atoms at the chemical potentials given, as if from a reservoir, and the interface energy includes what that gained; had the two crystals been their only source, with pure elements left over, the same cells would give 2.66 J/m², or less if those elements reacted in turn"]}, "run_times": ["structure search with the learned potential PET-MAD, 2 runs (83 to 143 atoms): 393 to 948 s each on 16 vCPUs (AMD EPYC).", "r²SCAN relaxation in our DFT code, 2 runs (83 to 143 atoms): 84 to 282 s each on 16 vCPUs (AMD EPYC, Intel Xeon).", "r²SCAN single point in our DFT code (83 atoms): 262 s on 16 vCPUs (AMD EPYC).", "r²SCAN single point in our DFT code (143 atoms): 189 s on 16 vCPUs (AMD EPYC)."]}